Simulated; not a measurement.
{"formula": "LiMnScF6", "space_group": "P-31c", "property": "magnetic ground state among collinear orders", "method": {"name": "r²SCAN+U (U = 1.7 eV on Mn)", "program": "dft", "known_error": "On oxides and halides with a U in our tests, it told rightly whether a magnet has a net moment or is an antiferromagnet in 158 of 184, missed measured ordered moments by 0.3 μB on average, and gave an order to 10 of 11 that really have none. Its competing phases and elements may have used any of our builds. Put on one zero, their energies agreed within 0.13 meV per atom in nine of ten, but about one magnetic run in fifty ended in another state."}, "notes": ["The moments are spins alone, and a site's is that within a sphere whose radius is about 0.4 of its atom's shortest bond.", "In our tests on five chlorides and bromides, the gap in r²SCAN with a U was up to 1.5 eV too narrow. We have tested no fluoride, whose gap may be several eV too narrow."], "caution": "Some of these results are doubtful; see the notes after them.", "structure": {"cell": {"a": 5.153, "c": 9.265}, "sites": [["Li", "2c", "1/3", "2/3", 0.25], ["Mn", "2b", 0, 0, 0], ["Sc", "2d", "2/3", "1/3", 0.25], ["F", "12i", 0.0005, 0.3404, 0.6325]], "relaxed_in": "r²SCAN+U (U = 1.7 eV on Mn)", "starting_structure": "a calculated one from the Alexandria database"}, "values": {"magnetic_order": "antiferromagnetic", "kind_of_order_is_decided_in_this_method": false, "net_moment_μB_per_formula_unit": 0.0, "site_moments_μB": {"Mn": [4.3, -4.3]}, "list_of_orders": [{"order": "the ground state's order (spins opposed in all of the Mn–Mn pairs at 4.63 Å and none at 5.15 Å)", "energy_meV_per_magnetic_atom": -0.3}, {"order": "spins opposed in none of the Mn–Mn pairs at 4.63 Å and 2/3 at 5.15 Å", "energy_meV_per_magnetic_atom": -0.2}, {"order": "spins opposed in half of the Mn–Mn pairs at 4.63 Å and 2/3 at 5.15 Å", "energy_meV_per_magnetic_atom": -0.2}, {"order": "spins opposed in half of the Mn–Mn pairs at 4.63 Å and none at 5.15 Å", "energy_meV_per_magnetic_atom": -0.2}, {"order": "parallel spins", "energy_meV_per_magnetic_atom": 0}]}, "ground_state": {"method": "r²SCAN+U", "program": "dft", "energy_above_hull_meV_per_atom": 13}, "notes_on_the_results": {"notes": ["By their coarse meshes of k-points, the list's energies can be several meV off.", "The lowest orders that were compared lie within 1 meV per magnetic atom of each other, so in this method the crystal would order only below about 10 K, if at all, unless other pairs of spins couple more strongly.", "The magnetic order is undecided, since the lowest states are too close to rank with confidence. One of them has a net moment of 5.0 μB per formula unit, and the values are for another. Spins are opposed in all of the Mn–Mn pairs at 4.63 Å and in none at 5.15 Å. The spins form alternating (001) layers, 4.6 Å apart.", "This is the lowest state found from seven collinear starts. The list's distances and energies, per Mn, are from rougher runs with fewer k-points, on the structure relaxed from parallel spins. With the full k-points, and relaxed only where that promised a gain, this state lies 0.3 meV per Mn below parallel spins. Relaxing this order promised next to no gain, so its structure is the one to which the parallel start relaxed. The gap depends on the order: in r²SCAN+U and on the same k-points, another state, with a net moment of 5.0 μB per formula unit, has a gap that is 0.12 eV narrower. The list leaves out further states, from −0.1 up."]}}